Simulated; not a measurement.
{"formula": "Sr3PdSi2", "space_group": "P2_1/c", "property": "Bader charges", "method": {"name": "r²SCAN, with Bader's analysis of the density", "program": "our DFT code", "known_error": "In our tests on over 100 crystals, our DFT code's and VASP's mean charges of an element differed by 0.01 e in the median, and by about 0.3 e at most, in perchlorates, where our DFT code's match a calculation with all the electrons."}, "notes": ["Sites are numbered by element in the order of the structure's list, and are given only where an element's atoms differ by 0.05 e or more.", "A Bader charge is not an oxidation state: in a salt it's usually smaller, and in an alloy it also counts how the atoms share the space.", "Our own script averages the atoms' charges, and gives any maximum of the density on a bond between two like atoms of a non-metal or metalloid to those atoms.", "The remaining notes are on the crystal's structure and ground state.", "In an intermetallic compound, boride, carbide or silicide of a transition metal, the gap in r²SCAN can be too wide as well as too narrow."], "values": {"mean_charges_e": {"Sr": 1.32, "Pd": -1.31, "Si": -1.33}, "charges_of_unlike_sites_e": {"Si1": -1.38, "Si2": -1.27}, "mean_basin_volumes_Å3": {"Sr": 22.1, "Pd": 35.1, "Si": 35.7}}, "structure": {"cell": {"a": 6.269, "b": 11.07, "c": 10.415, "beta": 107.02}, "sites": [["Sr", "4e", 0.1607, 0.2334, 0.3438], ["Sr", "4e", 0.2284, 0.6103, 0.9746], ["Sr", "4e", 0.3018, 0.5223, 0.613], ["Pd", "4e", 0.3859, 0.704, 0.2828], ["Si", "4e", 0.1715, 0.5134, 0.274], ["Si", "4e", 0.3396, 0.1371, 0.6396]], "relaxed_in": "r²SCAN", "starting_structure": "a calculated one from the Alexandria database"}, "ground_state": {"method": "r²SCAN", "program": "our DFT code", "energy_above_hull_meV_per_atom": 78, "magnetic_order": "none"}, "run_times": {"this_property": ["Our DFT code, r²SCAN single point with Bader charges (24 atoms, 60 k-points): 24 s on 16 vCPUs (Intel Xeon)."]}}